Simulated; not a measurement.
{"material": "amorphous Si₀.₇Sr₀.₃O₁.₇ on 4H-SiC", "family": "amorphous insulators on GaN and silicon carbide", "design": {"channel": "4H-SiC", "host": "Si", "guest": "Sr", "share": 0.3, "nitrogen": 0}, "what": "one cell of amorphous Si₀.₇Sr₀.₃O₁.₇", "formula": "Sr12O68Si28", "method": "Quenched from the melt with the learned potential PET-MAD, which also gave the vibrations, and relaxed with its cell in r²SCAN (our DFT code). The gap with vibrations is from one snapshot, so its difference from the gap at rest is noisy. A gap is at Γ. It passes over one filled level for every 20 anions, and up to as many empty ones that are spread over fewer than ten atoms. The optical permittivity is from r²SCAN in VASP.", "check_against_measurements": {"summary": "Barriers for holes were compared with 18 photoemission values from three groups, mostly of simple oxides on GaN. A change of insulator within one group's values was 0.63 eV off, against 1.03 eV for predicting no change, but among the metal oxides alone it was hardly better than predicting no change. Barriers for electrons failed the same check (1.6 eV off, no better than no change), and oxynitrides, the interface's own dipole and the other properties are unchecked.", "properties": {"barrier for holes": {"bar": "missed, with an error in a change of 0.63 eV, where 0.5 was allowed and predicting no change gives 1.03", "least_change_taken_as_resolved": "0.65 eV"}}, "failed": {"barrier for electrons": "an error in a change of 1.63 eV, against a bar of 0.50 and 1.60 for predicting no change"}}, "known_limit": "Against 12 measured cases on GaN and SiC, ten of this method's conduction edges were within about 0.8 eV, as often high as low. MgO's was about 3 eV too low, and that of an oxide of Al and Ti 1.5 eV too high. So a change in the barrier for electrons between insulators was no better than predicting none.", "caveats": ["By our own rule, a cell is partly crystallised if its cations' strongest Bragg peak is over half a perfect crystal's. Glassy ones have 0.15 to 0.4 of it, and some lie between.", "The hybrid's gaps of these glasses can miss those of real films by about 2 eV either way. Silica's is 9.9 eV against a measured 8.9 (Afanas'ev and Stesmans, 2000), and MgO's barriers on GaN are 2.3 eV for holes and 0.1 for electrons, against a measured 1.2 and 2.8 (Supardan and colleagues, 2019)."], "quench_ps": 13.8, "partly_crystallised": false, "density_g_cm3": 2.94, "optical_permittivity_zz": 2.405, "gap_ev": {"r2scan": 4.885, "hse06": 5.912, "dielectric_dependent_pbe0": 8.281, "dielectric_dependent_pbe0_with_vibrations": 8.023}, "cations": {"Si": {"anions_around": 4.036, "median_bond_angstrom": 1.644}, "Sr": {"anions_around": 6.417, "median_bond_angstrom": 2.59}}, "largest_force_left_ev_angstrom": 0.044, "structure_from_learned_potential": {"lattice_angstrom": [[11.899, 0.0, 0.0], [0.0, 11.899, 0.0], [0.0, 0.0, 11.899]], "sites_fractional": [["O", 0.8042, 0.3731, 0.0016], ["O", 0.1668, 0.1453, 0.4761], ["Si", 0.8114, 0.9496, 0.0561], ["O", 0.4728, 0.9587, 0.998], ["O", 0.5689, 0.4064, 0.6366], ["O", 0.1652, 0.6684, 0.0841], ["O", 0.6159, 0.0163, 0.8316], ["O", 0.5922, 0.6562, 0.3502], ["O", 0.9253, 0.3784, 0.1778], ["Si", 0.1145, 0.795, 0.4655], ["O", 0.6736, 0.9343, 0.0402], ["Si", 0.8508, 0.3925, 0.8718], ["O", 0.7386, 0.2443, 0.6089], ["Sr", 0.8892, 0.6812, 0.907], ["O", 0.203, 0.3265, 0.9236], ["Sr", 0.0418, 0.0582, 0.6392], ["O", 0.8708, 0.5773, 0.0872], ["Sr", 0.3789, 0.3968, 0.7231], ["Sr", 0.6415, 0.3817, 0.3685], ["O", 0.9609, 0.5889, 0.5581], ["O", 0.1095, 0.5293, 0.9262], ["O", 0.0379, 0.7131, 0.7407], ["Sr", 0.6695, 0.5792, 0.682], ["Si", 0.2855, 0.1556, 0.5507], ["Si", 0.9148, 0.0326, 0.8373], ["Si", 0.5417, 0.0732, 0.732], ["O", 0.4436, 0.8277, 0.3467], ["O", 0.3899, 0.0937, 0.4869], ["Sr", 0.7978, 0.0592, 0.3531], ["O", 0.2815, 0.258, 0.2884], ["Si", 0.1537, 0.2261, 0.2597], ["Si", 0.5287, 0.0975, 0.4888], ["Sr", 0.2737, 0.91, 0.258], ["Si", 0.9486, 0.7081, 0.6319], ["Si", 0.5935, 0.0217, 0.9674], ["O", 0.8134, 0.509, 0.8224], ["O", 0.0592, 0.2964, 0.3294], ["O", 0.8268, 0.716, 0.6826], ["O", 0.7541, 0.4926, 0.5126], ["Si", 0.5138, 0.7476, 0.4279], ["O", 0.6364, 0.7941, 0.4827], ["O", 0.3599, 0.8729, 0.6451], ["Si", 0.8436, 0.2202, 0.6922], ["Si", 0.3328, 0.7454, 0.6079], ["O", 0.7413, 0.8327, 0.2868], ["O", 0.0034, 0.8062, 0.5487], ["O", 0.3904, 0.0778, 0.2128], ["Si", 0.2997, 0.9677, 0.7275], ["Si", 0.4004, 0.6477, 0.8371], ["O", 0.0923, 0.739, 0.3492], ["Si", 0.9288, 0.3474, 0.3117], ["O", 0.244, 0.0767, 0.6564], ["O", 0.5547, 0.2332, 0.5066], ["Si", 0.2374, 0.3259, 0.0556], ["O", 0.1266, 0.0907, 0.2746], ["O", 0.5954, 0.0544, 0.383], ["O", 0.2176, 0.7358, 0.536], ["O", 0.8489, 0.0835, 0.7247], ["Sr", 0.9457, 0.1891, 0.0413], ["Si", 0.1645, 0.8024, 0.0479], ["O", 0.9581, 0.9066, 0.7985], ["O", 0.2919, 0.9341, 0.8629], ["O", 0.3566, 0.2667, 0.0823], ["O", 0.0187, 0.1108, 0.8637], ["O", 0.1114, 0.8015, 0.9214], ["O", 0.9384, 0.4636, 0.3867], ["Si", 0.3798, 0.8765, 0.9454], ["Si", 0.8636, 0.5499, 0.4662], ["O", 0.8044, 0.2812, 0.8091], ["O", 0.9863, 0.3649, 0.8812], ["O", 0.1585, 0.9293, 0.4361], ["O", 0.4967, 0.5607, 0.8086], ["O", 0.2395, 0.458, 0.0926], ["Si", 0.0978, 0.049, 0.4037], ["O", 0.3252, 0.6667, 0.721], ["Si", 0.1123, 0.4106, 0.8554], ["Si", 0.2102, 0.5646, 0.0105], ["O", 0.2934, 0.2852, 0.5795], ["Si", 0.8241, 0.456, 0.1168], ["O", 0.3187, 0.5924, 0.9342], ["Si", 0.3931, 0.2116, 0.213], ["O", 0.8443, 0.0339, 0.1566], ["O", 0.9602, 0.2541, 0.6366], ["O", 0.5045, 0.2802, 0.242], ["O", 0.4386, 0.6967, 0.5319], ["Si", 0.7076, 0.7376, 0.375], ["O", 0.4141, 0.0475, 0.7551], ["O", 0.8327, 0.0307, 0.9434], ["Sr", 0.9406, 0.7433, 0.2149], ["O", 0.8291, 0.2671, 0.3457], ["O", 0.598, 0.1425, 0.0203], ["O", 0.9724, 0.0464, 0.4424], ["O", 0.8695, 0.8308, 0.0431], ["Sr", 0.5835, 0.3291, 0.0591], ["O", 0.4403, 0.7692, 0.8862], ["O", 0.1384, 0.2548, 0.1244], ["Si", 0.077, 0.8342, 0.794], ["O", 0.1043, 0.8728, 0.1406], ["O", 0.8234, 0.6623, 0.3932], ["Si", 0.6078, 0.2804, 0.6256], ["O", 0.1597, 0.4236, 0.7329], ["O", 0.7083, 0.4395, 0.1831], ["O", 0.1616, 0.9027, 0.7166], ["Sr", 0.0939, 0.3769, 0.5518], ["O", 0.5539, 0.2121, 0.7338], ["O", 0.5763, 0.0374, 0.6047], ["Sr", 0.5583, 0.9471, 0.2206], ["O", 0.3007, 0.8351, 0.0506]]}, "structure_after_r2scan": {"lattice_angstrom": [[11.813, 0.245, 0.055], [0.245, 11.537, 0.179], [0.055, 0.179, 12.135]], "sites_fractional": [["O", 0.8043, 0.3748, 0.0043], ["O", 0.1714, 0.1497, 0.4799], ["Si", 0.8087, 0.9577, 0.0581], ["O", 0.4704, 0.9564, 0.9893], ["O", 0.5539, 0.418, 0.6296], ["O", 0.1519, 0.6716, 0.0859], ["O", 0.6208, 0.0171, 0.8306], ["O", 0.6035, 0.6499, 0.3522], ["O", 0.9215, 0.3792, 0.1813], ["Si", 0.1265, 0.7902, 0.4683], ["O", 0.6705, 0.9463, 0.0437], ["Si", 0.8457, 0.3989, 0.8754], ["O", 0.7328, 0.2552, 0.6126], ["Sr", 0.8839, 0.6909, 0.9089], ["O", 0.2001, 0.3246, 0.9261], ["Sr", 0.0423, 0.0664, 0.6424], ["O", 0.8694, 0.5822, 0.085], ["Sr", 0.3738, 0.3905, 0.7309], ["Sr", 0.6356, 0.3931, 0.3615], ["O", 0.9642, 0.5782, 0.5618], ["O", 0.0982, 0.5333, 0.9267], ["O", 0.0359, 0.7064, 0.7392], ["Sr", 0.6662, 0.5818, 0.6823], ["Si", 0.2898, 0.1573, 0.553], ["Si", 0.9136, 0.0353, 0.8383], ["Si", 0.5458, 0.0691, 0.7274], ["O", 0.4413, 0.82, 0.3458], ["O", 0.397, 0.0927, 0.4926], ["Sr", 0.8044, 0.057, 0.3519], ["O", 0.2824, 0.2623, 0.2842], ["Si", 0.1572, 0.2226, 0.2592], ["Si", 0.5362, 0.0985, 0.4892], ["Sr", 0.2666, 0.8976, 0.2537], ["Si", 0.9507, 0.7035, 0.6296], ["Si", 0.5866, 0.0288, 0.962], ["O", 0.8065, 0.5226, 0.8291], ["O", 0.0579, 0.2905, 0.3269], ["O", 0.8248, 0.7199, 0.6701], ["O", 0.7527, 0.4957, 0.5163], ["Si", 0.5175, 0.7407, 0.4273], ["O", 0.6356, 0.795, 0.4774], ["O", 0.362, 0.8596, 0.6456], ["Si", 0.8379, 0.2322, 0.6949], ["Si", 0.3414, 0.7294, 0.6104], ["O", 0.7442, 0.8361, 0.2851], ["O", 0.0103, 0.7979, 0.5441], ["O", 0.3905, 0.0743, 0.2142], ["Si", 0.3022, 0.9597, 0.7249], ["Si", 0.4037, 0.6336, 0.8477], ["O", 0.1119, 0.7469, 0.3476], ["Si", 0.9269, 0.3462, 0.3132], ["O", 0.247, 0.0772, 0.6587], ["O", 0.5564, 0.239, 0.5013], ["Si", 0.2341, 0.3216, 0.0553], ["O", 0.1379, 0.0836, 0.2836], ["O", 0.6007, 0.0531, 0.384], ["O", 0.2254, 0.7184, 0.5414], ["O", 0.8471, 0.0913, 0.7284], ["Sr", 0.9536, 0.1871, 0.0391], ["Si", 0.16, 0.8084, 0.0404], ["O", 0.9538, 0.9041, 0.7979], ["O", 0.288, 0.9322, 0.859], ["O", 0.3581, 0.266, 0.0808], ["O", 0.0212, 0.1072, 0.8609], ["O", 0.1112, 0.7971, 0.9159], ["O", 0.9394, 0.4614, 0.389], ["Si", 0.3793, 0.8728, 0.9414], ["Si", 0.8653, 0.5472, 0.4713], ["O", 0.7961, 0.2934, 0.8089], ["O", 0.9823, 0.3644, 0.8805], ["O", 0.1726, 0.9263, 0.4489], ["O", 0.4993, 0.5338, 0.8415], ["O", 0.2261, 0.4556, 0.0935], ["Si", 0.1074, 0.0493, 0.4129], ["O", 0.344, 0.6451, 0.7225], ["Si", 0.1074, 0.4128, 0.8567], ["Si", 0.1967, 0.566, 0.011], ["O", 0.2951, 0.29, 0.5806], ["Si", 0.8203, 0.4595, 0.1157], ["O", 0.3061, 0.5952, 0.9367], ["Si", 0.3958, 0.2121, 0.2102], ["O", 0.8414, 0.0424, 0.1547], ["O", 0.9551, 0.2663, 0.6401], ["O", 0.5061, 0.2809, 0.2359], ["O", 0.4487, 0.6838, 0.5326], ["Si", 0.7126, 0.7389, 0.3746], ["O", 0.4218, 0.0295, 0.7489], ["O", 0.8327, 0.038, 0.9445], ["Sr", 0.9509, 0.7395, 0.2128], ["O", 0.8246, 0.2699, 0.3493], ["O", 0.5793, 0.1566, 0.0021], ["O", 0.9795, 0.0485, 0.4473], ["O", 0.8695, 0.8338, 0.0487], ["Sr", 0.5749, 0.3474, 0.0521], ["O", 0.4428, 0.7604, 0.885], ["O", 0.1395, 0.2457, 0.1251], ["Si", 0.0756, 0.8286, 0.7899], ["O", 0.0994, 0.8871, 0.1273], ["O", 0.8333, 0.6663, 0.397], ["Si", 0.5986, 0.2882, 0.6195], ["O", 0.1561, 0.4268, 0.7364], ["O", 0.7015, 0.4492, 0.1779], ["O", 0.162, 0.8962, 0.7132], ["Sr", 0.0958, 0.3836, 0.555], ["O", 0.5406, 0.2136, 0.7229], ["O", 0.5887, 0.0367, 0.6036], ["Sr", 0.559, 0.9491, 0.224], ["O", 0.2985, 0.83, 0.0447]]}, "run_times": ["r²SCAN and HSE06 on the channel's crystal in our DFT code (8 atoms): 8 s on 16 vCPUs (Intel Xeon).", "melt, quench and vibrations of the glass with PET-MAD, 6 runs (108 atoms): 1,005 to 2,732 s each on 4 vCPUs (AMD EPYC, Intel Xeon).", "r²SCAN relaxation of the glass in our DFT code, 6 runs (108 atoms): 101 to 425 s each on 16 vCPUs (AMD EPYC, Intel Xeon).", "levels of the glass in our DFT code, once with HSE06 and twice with dielectric-dependent PBE0, 6 runs (108 atoms): 180 to 678 s each on 16 vCPUs (AMD EPYC, Intel Xeon).", "melt and quench of the insulator on the channel with PET-MAD, 10 runs (288 atoms): 872 to 1,787 s each on 16 vCPUs (AMD EPYC, Intel Xeon).", "r²SCAN relaxation of the stack in our DFT code, 10 runs (384 atoms): 221 to 599 s each on 16 vCPUs (AMD EPYC, Intel Xeon)."]}